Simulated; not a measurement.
{"series": "Loss of NiPr2 from Si(NiPr2)Z3 as a radical, in the gas", "what_changes": "the ligand Z, which stays", "about": "These values are gathered from the members' own records, and the series may have further members that aren't given here. A pair of members is compared in the methods that have both. The methods disagree on it if two put it in opposite orders, each by more than any stated margin, and it's otherwise too close to tell if one is within that margin. Signs are counted likewise. A percentage is null where the mean size is within the margin. Agreement between methods doesn't show that they're right.", "quantities": [{"quantity": "the reaction's enthalpy at 298 K, in kJ/mol", "methods_and_checks": ["Single points, in Gaussian bases, on PBE0-D3(BJ) structures, with shared vibrational and spin–orbit terms. CCSD(T) is in a triple-zeta basis, with MP2's correction to quadruple zeta. A member may never have been made. The check that follows covers only the members that are marked as within it. On 36 measured main-group bond enthalpies (nearly all to H, halogens or alkyls, and none of them to Ga or In), ωB97M-V is off by a mean of 10 kJ/mol (3.1%), and passes the marks that were set beforehand."], "members": [{"member": "SiH3(NiPr2) (Z = H)", "ωB97M-V": 371.4, "PBE0-D3(BJ)": 347.4, "r²SCAN-D4": 330.0, "ωB97M(2)": 371.8, "CCSD(T)": 366.0}, {"member": "SiMe3(NiPr2) (Z = Me)", "ωB97M-V": 392.1, "PBE0-D3(BJ)": 361.1, "r²SCAN-D4": 344.8, "ωB97M(2)": 389.5, "CCSD(T)": 385.6}, {"member": "SiF3(NiPr2) (Z = F)", "ωB97M-V": 445.3, "PBE0-D3(BJ)": 417.2, "r²SCAN-D4": 403.1, "ωB97M(2)": 440.7, "CCSD(T)": 441.2}, {"member": "SiCl3(NiPr2) (Z = Cl)", "ωB97M-V": 406.7, "PBE0-D3(BJ)": 378.8, "r²SCAN-D4": 359.2, "ωB97M(2)": 408.4, "CCSD(T)": 403.8}, {"member": "Si(NMe2)3(NiPr2) (Z = NMe2, dimethylamido)", "ωB97M-V": 404.5, "PBE0-D3(BJ)": 369.2, "r²SCAN-D4": 348.7, "ωB97M(2)": 398.5, "CCSD(T)": 395.6}, {"member": "Si(NiPr2)(OMe)3 (Z = OMe, methoxo)", "ωB97M-V": 432.4, "PBE0-D3(BJ)": 400.7, "r²SCAN-D4": 382.9, "ωB97M(2)": 427.1, "CCSD(T)": 425.9}], "agreement": {"margin": 4.0, "all methods": {"on_each_member's_sign": {"agree": 6, "disagree": 0}, "on_each_pair's_order": {"agree": 13, "disagree": 0, "too_close_to_tell": 2}}, "PBE0-D3(BJ) against ωB97M-V": {"on_each_member's_sign": {"agree": 6, "disagree": 0}, "on_each_pair's_order": {"agree": 14, "disagree": 0, "too_close_to_tell": 1}, "mean_difference": -29.7, "mean_absolute_difference_as_percent_of_the_mean_size": 7.3, "mean_absolute_difference_in_changes_between_members_as_percent_of_their_mean_size": 14.4}, "r²SCAN-D4 against ωB97M-V": {"on_each_member's_sign": {"agree": 6, "disagree": 0}, "on_each_pair's_order": {"agree": 13, "disagree": 0, "too_close_to_tell": 2}, "mean_difference": -47.3, "mean_absolute_difference_as_percent_of_the_mean_size": 11.6, "mean_absolute_difference_in_changes_between_members_as_percent_of_their_mean_size": 19.1}, "ωB97M(2) against ωB97M-V": {"on_each_member's_sign": {"agree": 6, "disagree": 0}, "on_each_pair's_order": {"agree": 14, "disagree": 0, "too_close_to_tell": 1}, "mean_difference": -2.73, "mean_absolute_difference_as_percent_of_the_mean_size": 0.8, "mean_absolute_difference_in_changes_between_members_as_percent_of_their_mean_size": 11.7}, "CCSD(T) against ωB97M-V": {"on_each_member's_sign": {"agree": 6, "disagree": 0}, "on_each_pair's_order": {"agree": 14, "disagree": 0, "too_close_to_tell": 1}, "mean_difference": -5.72, "mean_absolute_difference_as_percent_of_the_mean_size": 1.4, "mean_absolute_difference_in_changes_between_members_as_percent_of_their_mean_size": 7.8}}}, {"quantity": "the length of the bond that breaks, in Å", "methods_and_checks": ["Relaxed in PBE0-D3(BJ), in the DFT code. On 33 measured gas-phase bond lengths, PBE0-D3(BJ) is off by a mean of 0.009 Å (0.5%), and passes the marks that were set beforehand."], "members": [{"member": "SiH3(NiPr2) (Z = H)", "PBE0-D3(BJ)": 1.716}, {"member": "SiMe3(NiPr2) (Z = Me)", "PBE0-D3(BJ)": 1.735}, {"member": "SiF3(NiPr2) (Z = F)", "PBE0-D3(BJ)": 1.673}, {"member": "SiCl3(NiPr2) (Z = Cl)", "PBE0-D3(BJ)": 1.68}, {"member": "Si(NMe2)3(NiPr2) (Z = NMe2, dimethylamido)", "PBE0-D3(BJ)": 1.732}, {"member": "Si(NiPr2)(OMe)3 (Z = OMe, methoxo)", "PBE0-D3(BJ)": 1.693}]}]}